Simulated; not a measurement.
{"formula": "RbBiS2", "space_group": "R-3m", "property": "refractive index and optical absorption", "method": {"name": "r²SCAN+rVV10 by independent particles, moved to HSE06's gap, without excitons, local fields, phonons or spin–orbit coupling", "program": "dft", "known_error": "In our tests on 54 crystals with direct gaps over 1.2 eV, it missed the refractive index measured below the gap by 3% on average, while Abbe numbers were about a quarter too high, and absorption near the edge was often only half the measured."}, "notes": ["If p, d or f levels of Bi form a band edge, spin–orbit coupling mixes them, which can brighten a weak or forbidden transition, though not one that parity forbids, and can shrink the spread between polarisations.", "The onsets share the error of HSE06's gap. In our tests on 56 compounds of Tl, Pb or Bi, HSE06 without spin–orbit coupling missed the measured gap by 0.5 eV on average, and was usually too wide.", "Coordinates of k are in the reciprocal axes of the conventional cell.", "The remaining notes are on the crystal's structure and ground state.", "Without spin–orbit coupling, the gap in r²SCAN+rVV10 of a compound of Pb, Bi or Po can be far wider than the real one, as it is in PbTe and Bi₂Te₃.", "With spin–orbit coupling a gap in r²SCAN+rVV10 is usually too narrow, so it needn't be nearer the real one than the gap without."], "caution": "Some of these results are doubtful; see the notes after them.", "structure": {"cell": {"a": 4.131, "c": 23.009}, "sites": [["Rb", "3a", 0, 0, 0], ["Bi", "3b", 0, 0, 0.5], ["S", "6c", 0, 0, 0.2345]], "relaxed_in": "r²SCAN+rVV10", "starting_structure": "a calculated one from the Materials Project"}, "values": {"refractive_index_at_long_wavelengths": 2.7, "electronic_permittivity": 7.31, "refractive_index_at_589_nm": 3.0, "refractive_index_at_589_nm_by_polarisation": {"across c": 3.11, "along c": 2.75}, "birefringence_at_long_wavelengths": 0.243, "birefringence_at_589_nm": 0.359, "abbe_number": null, "onset_of_direct_absorption_at_1_per_μm_eV": 2.7, "onset_above_band_gap_eV": 0.64, "onset_of_direct_absorption_at_10_per_μm_eV": 2.96, "direct_absorption_at_589_nm_per_μm": 0, "efficiency_of_an_ideal_solar_cell_0.5_μm_thick_by_direct_absorption_percent": 7.6}, "ground_state": {"method": "r²SCAN+rVV10", "program": "dft", "energy_above_hull_meV_per_atom": 0, "magnetic_order": "none"}, "notes_on_the_results": {"notes": ["Every transition is moved up by 0.39 eV, which makes the least direct gap 2.45 eV, as in HSE06. The band gap in HSE06 is 2.06 eV, and without phonons nothing is absorbed between the two.", "The transition across r²SCAN+rVV10's least direct gap, at the zone-boundary point k = (0, 0, 1.5), is weak: its Kane energy 2|p|²/m is 0.39 eV, as a mean over polarisations (0.00 across c and 1.2 along c). The first transition at that point whose mean Kane energy is 1 eV or more lies 0.41 eV higher.", "Some polarisation reaches 1 per μm at 2.52 eV, and at 2.80 eV all of them do, a spread of 0.28 eV. By axis, it is first reached at 2.80 eV across c and 2.52 eV along c.", "Up to 9 eV, the mean ε₂, smoothed, has peaks of 16 at 4.4 eV, 13 at 5.5 eV and 2.7 at 7.8 eV.", "The mean index rises by 0.3198 from 656 to 486 nm, for an Abbe number of 6.3, which doesn't count, since the crystal absorbs at or near those wavelengths.", "Sunlight (AM1.5G) offers 13.3 mA/cm² above the band gap of 2.06 eV, of which a film 500 nm thick on a mirror, with no reflection at its front, absorbs 4.8 by direct transitions. With only the radiative loss of a perfect absorber with that gap, a film's efficiency would be 7.6%. With so indirect a gap a real film also absorbs with a phonon's help, as silicon does, and could be far more efficient.", "Spin–orbit coupling, which is left out, narrows the least direct gap by 0.57 eV, and may move the onsets by as much. The absorption at 589 nm could then be much stronger. A solar cell's efficiency could be far from this one.", "The remaining notes are on the crystal's structure and ground state.", "Learned potentials relaxed some other structures of this formula and put them higher, and DFT didn't calculate them, so one may still be lower."]}, "run_times": {"this_property": ["HSE06 single point with band energies (4 atoms, 100 k-points, bands at 5 k-points): 7 s on 16 vCPUs (AMD EPYC).", "r²SCAN+rVV10 single point with independent-particle optics, 2 runs (4 atoms, 196 k-points): 10 s (1 k-point for the optics, 9 empty bands) and 46 s (21 empty bands) on 4 vCPUs (AMD EPYC).", "Together these used 5.6 vCPU-minutes."]}}